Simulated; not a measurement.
{"formula": "MgFeRh4Zn2", "space_group": "P4/mmm", "property": "band gap", "method": {"name": "HSE06, without phonons or spin–orbit coupling", "program": "dft", "known_error": "In our tests HSE06 closed several narrow gaps, of up to 0.3 eV, and an optical one of 0.75 eV. A zero can also be false where the real crystal has a lower symmetry."}, "notes": ["The remaining notes are on the crystal's structure and ground state.", "r²SCAN puts the magnetic metals Cr, Fe and Co too low in energy beside many of their compounds, so one that has been made can seem unstable, most of all where that element is among its competing phases.", "r²SCAN can give a metal moments that are too large, or that the real one lacks, and can choose the wrong order."], "caution": "The crystal's structure or ground state is in some doubt; see the notes after the results.", "structure": {"cell": {"a": 4.252, "c": 6.005}, "sites": [["Mg", "1a", 0, 0, 0], ["Fe", "1d", 0.5, 0.5, 0.5], ["Rh", "4i", 0, 0.5, 0.2581], ["Zn", "1b", 0, 0, 0.5], ["Zn", "1c", 0.5, 0.5, 0]], "relaxed_in": "r²SCAN", "starting_structure": "a calculated one from the Open Quantum Materials Database"}, "values": {"band_gap_eV": 0.0}, "ground_state": {"method": "r²SCAN", "program": "dft", "energy_above_hull_meV_per_atom": 6, "band_gap_eV": 0.0, "magnetic_order": "antiferromagnetic"}, "notes_on_the_results": {"notes": ["The remaining notes are on the crystal's structure and ground state.", "In its magnetic order, a distortion shifts atoms by up to 0.02 Å, which is averaged out in the structure that is given."]}, "run_times": {"this_property": ["HSE06 single point with band energies (32 atoms, 32 k-points, bands at 8 k-points, spin-polarised): 2.3 min on 32 vCPUs (AMD EPYC).", "HSE06 single point (32 atoms, 32 k-points, spin-polarised): 2.3 min on 16 vCPUs (AMD EPYC).", "Together these used 1.8 vCPU-hours."]}}